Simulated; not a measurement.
{"film": "amorphous InGaZnO₄", "defect": "one H in an oxygen vacancy", "method": "Plane-wave PAW DFT in VASP 6.6.1, with the potentials In_d, Ga_d_GW, Zn, O and H, at 450 eV, in a periodic amorphous cell of about 72 metal atoms, made self-consistent at the one k-point (¼, ¼, ¼). Each run begins with a rough one in PBEsol, which in a charged cell gives a BRMIX warning, as it starts from neutral atoms. Every run is a single point at a structure that r²SCAN relaxed in our DFT code, in a cell that a learned potential had quenched. A defect's structure is a minimum from a search about one site. It needn't be the lowest there, nor its charge the stable one. The cell has one defect for about 100 O, and a uniform background cancels any charge. Its O are matched to the perfect film's by the least movement, which also names any vacant site, and a distance from the defect is from the nearest of that site and its H. r²SCAN and LAK are meta-GGAs, and HSE06 is a screened hybrid. A shift is a core electron's binding energy, as XPS sees it, less its element's mean in the perfect cell. An initial-state shift has no hole, and is that of the depth of r²SCAN's 1s level, for the metals too. A shift with the hole comes from the cost in total energy of taking an electron from one atom's O 1s, In 3d, Ga 2p or Zn 2p shell and out of the cell, while the valence electrons relax, without spin, and the atoms and the other core electrons are held. That cost less the 1s level's depth is set against its mean over eight O, or two atoms of that metal, drawn at random from the perfect cell, and the difference is added to the initial-state shift. A defect's cell is aligned with the perfect one on the levels of the half of the atoms that lie furthest from the defect. The atoms described are any hydroxyl's O, the nearest metal to any H on metal and, where electrons are trapped, the nearby metal or pair of metals whose spheres gain most s electrons in r²SCAN. Beside an H, those must also match the metals that hold the electrons in our DFT code. If that leaves no O or no metal, the most changed one is added, which is that within 4 Å whose 1s level the defect moves most, up or down. In, Ga and Zn count as bonded to O within 2.65, 2.35 and 2.5 Å, and to H within 2.45, 2.2 and 2.25, and H to O within 1.3.", "film's_making": "The film is modelled by 8 cubic, periodic and stoichiometric cells of 168 atoms, with no surface and no hydrogen of their own. A learned potential cooled each from a melt, at 10 K/ps from 1,900 to 700 K, at no pressure. r²SCAN relaxed the cells to zero pressure, though a cube keeps a shear stress of about 1 GPa, and aged them: it put a vacancy (neutral, and +2) or a proton at each O, or a hydride beside each metal atom, relaxed, undid that and relaxed again, and kept any form that was over 0.04 eV lower with no O–O or metal–metal bond. A wider search can still find lower ones. A sputtered or ALD film isn't made so, and its structure may differ.", "known_errors": "An initial-state shift can have the wrong sign beside a defect: in our first 450 or so defects, r²SCAN's hole added 0.4 to 1.0 eV at a hydroxyl, and took 0.3 to 1.0 eV from a metal with trapped electrons, 0.2 ± 0.1 from a hydride's metal and 0.1 ± 0.2 from an O beside a vacancy. Beside a charged defect that was alone, with no free carriers, the shifts would be roughly 0.2 eV higher for each positive charge and lower for each negative one, which can be 100% of them, and that isn't added. The few drawn atoms leave the zero of the shifts with a hole unsure by about 0.04 eV, or 8% of a shift of 0.5 eV. In five defects' cells, a cutoff of 600 eV or four k-points moved r²SCAN's shifts by at most 0.01 eV, or 2% of their mean size. Between gases, such shifts were within about 5% of those of PySCF with all electrons, though each metal had only two or three gases. No larger cell was tried, and no second code has repeated a film.", "lab_check": "Against hydroxyls' measured O 1s shifts in eight crystalline hydroxides and oxyhydroxides, r²SCAN's were 14% (0.16 eV) off on average, mostly too small, which passes our bar of 25%. LAK's and HSE06's were 12% off. In amorphous InGaZnO₄, ZnGa₂O₄ and ZnAl₂O₄, seven separations of O 1s from a metal's line, less the same in that metal's own oxide, were 92% (0.23 eV) off in r²SCAN, which misses that bar, though the sources themselves scatter by 0.1 to 0.3 eV. The shifts of metal–metal bonds in GaSe and InSe had the right sign and were 33% too small, but are too few for a test. No shift at a vacancy or a hydride was checked.", "series": "XPS shifts: single H atoms in oxygen vacancies in amorphous InGaZnO₄", "cell": {"name": "cell 2, site 136", "atoms_with_no_defect": "In24 Ga24 Zn24 O96", "side_Å": 12.93, "film's_density_g/cm³": 5.84}, "charge": "−1", "hydrogen_is": "H on metal", "metals_about_the_vacant_site_in_the_perfect_film": "GaZn2", "atoms_within_4_Å_of_the_defect_or_described_below,_by_their_numbers_in_this_cell,_xyz_in_Å": "the vacant site: -0.41 0.37 -0.01; H 167: 0.00 0.00 0.00; Zn 71: 0.45 -1.21 1.04; Ga 32: 0.26 0.07 -1.69; In 7: -1.08 2.50 -1.24; O 165: -0.75 -2.61 0.04; O 113: 0.86 -1.68 -2.07; O 121: 1.91 0.73 -2.07; Zn 51: -3.09 0.82 1.16; O 77: -1.13 0.02 -2.92; O 152: 2.43 -1.56 0.92; O 138: -3.44 -0.45 -0.40; O 92: 0.29 -1.17 2.92; O 123: 0.27 2.97 1.86; Zn 49: -2.53 -2.05 -0.98; O 133: -3.33 2.23 -0.29; O 114: -2.27 1.30 2.78; O 95: 2.54 0.79 2.25; Ga 43: 0.51 -3.22 -1.24; Ga 35: 2.07 2.51 1.92; Zn 68: 2.67 -1.05 -2.52; Ga 44: 3.68 -0.18 1.16; Zn 52: 2.91 2.22 -1.51", "about_this_form": ["A wider search in r²SCAN has since found a lower form at this site and charge.", "Its H is bonded as at charge +1, and metals nearby trap the two further electrons. Except in Ga-rich films with no In, such forms nearly always lie over their site's form at +1 in HSE06, even with the Fermi level at the conduction edge.", "The film doesn't go back once this defect is undone, so its changes include a lasting rearrangement."], "atoms": [{"line": "O 1s of atom 133", "is": "the most changed O within 4 Å", "neighbours_(and_how_many_O_each_metal_has)": "Ga at 1.93 Å (4 O), Zn at 2.04 Å (4 O), In at 2.07 Å (5 O), In at 2.45 Å (3 O)", "from_the_defect_Å": 3.47, "in_the_perfect_film": "Ga at 1.86 Å (4 O), Zn at 1.99 Å (4 O), In at 2.02 Å (5 O)", "moved_from_there_Å": 0.09, "initial-state_shift_in_r²SCAN_eV": 1.02, "of_which_the_change_from_the_perfect_film_eV": 1.0, "shift_with_the_hole_eV": {"r²SCAN": 0.9, "LAK": 0.9, "HSE06": 0.93}}, {"line": "Zn 2p of atom 71", "is": "the nearest metal to an H on metal", "neighbours": "O at 1.89, 2.01 and 2.10 Å; H at 1.66 Å; nearest metal Ga at 3.02 Å", "from_the_defect_Å": 1.66, "in_the_perfect_film": "O at 1.90, 1.93, 2.06 and 2.14 Å; nearest metal Ga at 3.03 Å", "moved_from_there_Å": 0.23, "initial-state_shift_in_r²SCAN_eV": 0.9, "of_which_the_change_from_the_perfect_film_eV": 0.8, "shift_with_the_hole_eV": {"r²SCAN": 0.49, "LAK": 0.46, "HSE06": 0.52}}, {"line": "In 3d of atom 7", "is": "a metal with a share of the trapped electrons", "neighbours": "O at 2.19, 2.45 and 2.45 Å; nearest metal Ga at 2.81 Å", "from_the_defect_Å": 2.55, "in_the_perfect_film": "O at 2.09, 2.10, 2.10, 2.15 and 2.24 Å; nearest metal Zn at 2.92 Å", "moved_from_there_Å": 4.0, "s_electrons_gained_in_r²SCAN": 0.39, "initial-state_shift_in_r²SCAN_eV": 0.85, "of_which_the_change_from_the_perfect_film_eV": 0.38, "shift_with_the_hole_eV": {"r²SCAN": 0.39, "LAK": 0.44, "HSE06": 0.42}}], "other_atoms_within_4_Å": {"columns": "the atom (and its neighbours), its distance from the defect in Å, its initial-state shift in r²SCAN, and the change in that from the perfect film, in eV", "rows": ["Ga 32 (3 O and 1 H, was 4 O) 1.71 0.24 0.38", "O 165 (InGaZn2) 2.71 0.72 0.18", "O 113 (Ga2Zn) 2.80 -0.13 -0.50", "O 121 (GaZn2, was InGaZn) 2.91 -0.45 -0.72", "Zn 51 (4 O) 2.96 0.63 0.73", "O 77 (GaZn2) 3.01 0.07 0.05", "O 152 (Ga2Zn) 3.03 0.43 0.18", "O 138 (InGaZn2) 3.16 0.68 0.49", "O 92 (GaZn2) 3.16 -0.01 0.17", "O 123 (Ga2Zn) 3.28 0.42 0.33", "Zn 49 (4 O) 3.36 0.50 0.23", "O 114 (GaZn2) 3.48 -0.08 0.30", "O 95 (Ga2Zn) 3.48 0.25 0.21", "Ga 43 (4 O) 3.49 0.20 -0.05", "Ga 35 (4 O, was 5 O) 3.78 0.23 0.11", "Zn 68 (4 O) 3.81 -0.16 -0.69", "Ga 44 (4 O) 3.86 0.08 0.14", "Zn 52 (5 O, was 4 O) 3.96 -0.17 -0.62"]}, "initial-state_shifts_in_r²SCAN_of_the_cell's_95_O": {"mean_change_from_the_perfect_film_of_the_11_within_4_Å_eV": 0.15, "greatest_eV": {"here": 1.02, "at_the_same_sites_in_the_perfect_film": 0.64}, "number_over_+0.8_eV": {"here": 2, "at_the_same_sites_in_the_perfect_film": 0}}, "rough_addition_to_the_shifts_beside_the_defect_if_it_were_alone,_with_no_background_or_free_carriers,_as_a_point_charge_in_the_film's_calculated_static_permittivity_eV": -0.2, "mean_seconds_for_one_hole_on_16_vCPUs,_with_the_last_two_starting_from_r²SCAN's_orbitals": {"the start in PBEsol": 265, "r²SCAN": 473, "LAK": 591, "HSE06": 3020}, "run_times": ["r²SCAN ground state, with core levels and field gradients, in VASP, 2 runs (168 atoms): 779 to 1,333 s each on 16 vCPUs (AMD EPYC).", "single points with a core hole in r²SCAN, then LAK, then HSE06, in VASP, 3 runs (168 atoms): 3,987 to 4,747 s each on 16 vCPUs (AMD EPYC, Intel Xeon).", "LAK ground state, with core levels and field gradients, in VASP (168 atoms): 943 s on 16 vCPUs (AMD EPYC).", "HSE06 ground state, with core levels and field gradients, in VASP (168 atoms): 3,233 s on 16 vCPUs (AMD EPYC)."]}